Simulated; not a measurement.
{"formula": "SeS", "space_group": "C2", "property": "second-order optical susceptibility", "method": {"name": "r²SCAN perturbation theory to third order, for the electrons at low frequency with the ions held, on the structure from r²SCAN+rVV10", "program": "The DFT code, with our own scripts for the figures over directions", "known_error": "In our tests on 17 crystals with gaps over 1.5 eV in r²SCAN, a main entry was typically 15% from the one measured with infrared light and at worst 3 times it, in NaNO₂, and small entries were far rougher."}, "notes": ["The response has local fields but no excitons, and keeps r²SCAN's own gap, which is about 1.5 eV on its k-mesh, though a mesh can miss the band edges.", "d is half of χ⁽²⁾, in Voigt's notation with x, y and z along a, b and c. Symmetry, and Kleinman's at low frequency, gives the entries that aren't listed, and all change sign in the inverted crystal.", "A powder's d is Kurtz and Perry's root mean square over orientations, which ignores phase matching. The largest d is a size, without its sign.", "The remaining notes are on the crystal's structure and ground state.", "The gap in r²SCAN+rVV10 is typically 20 to 30% too narrow, by our tests."], "caution": "The crystal's structure or ground state is in some doubt; see the notes after the results.", "structure": {"cell": {"a": 8.059, "b": 5.379, "c": 5.013, "beta": 89.93}, "sites": [["Se", "4c", 0.1086, 0, 0.1683], ["S", "4c", 0.0966, 0.3586, 0.3541]], "relaxed_in": "r²SCAN+rVV10", "starting_structure": "a calculated one from the Alexandria database"}, "values": {"powder_d_pm_per_V": 26.8, "largest_d_with_pump_and_harmonic_polarised_alike_pm_per_V": 48.3, "light_polarised_for_that_d": "at θ = 63° from z and φ = 42° from x", "d_pm_per_V": {"d16": -24.7, "d14": -23.1, "d22": -7.6, "d23": -6.7}, "refractive_indices_for_light_polarised": {"at θ = 82° from z and φ = 180° from x": 2.241, "along b": 2.322, "at θ = 8° from z and φ = 0° from x": 2.956}, "miller_ratio_pm_per_V": 0.171}, "ground_state": {"method": "r²SCAN+rVV10", "program": "dft", "energy_above_hull_meV_per_atom": 56, "magnetic_order": "none"}, "notes_on_the_results": {"notes": ["Miller's ratio is the powder's d over the cube of the mean linear susceptibility. The run bounds its own numerical error at 0.32 pm/V in an entry of d.", "The remaining notes are on the crystal's structure and ground state.", "The crystal's relaxation moved far from the starting structure.", "Another structure of this formula, one built by analogy with a form of TeSe, in space group P1, lies 13 meV per atom below the crystal."]}, "run_times": {"this_property": ["r²SCAN DFPT Raman tensors and χ⁽²⁾ with their ground state (4 atoms, 5×5×5 k-mesh, 8×8×8 k-mesh for the density and further k-points of its own for the field's response): 51 s on 16 vCPUs (AMD EPYC)."]}}